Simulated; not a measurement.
{"formula": "Ti4Cr2Ge5", "space_group": "Ibam", "property": "vacancy", "of": {"defect": "Ti vacancy", "site": ["Ti", "8j", 0.2406, 0.4368, 0], "charge": 0}, "method": {"name": "r²SCAN supercell, relaxed in a fixed cell", "program": "dft", "known_error": "In 25 pure metals the vacancy's energy was 0.3 eV from the measured one on average and up to 1.1 eV off; no alloy or metallic compound was checked, and of magnetic compounds only two oxides, whose O vacancies were 0.3 and 0.9 eV too high."}, "notes": ["It is in an antiferromagnetic supercell of 88 atoms that repeats every 9.4 Å.", "In the compound the chemical potential of Ti is at most its element's, and wherever it is lower, the vacancy costs less by as much.", "An element's sites are numbered in the order in which the structure lists them.", "The remaining notes are on the crystal's structure and ground state.", "r²SCAN can give a metal moments that are too large, or that the real one lacks, and can choose the wrong order."], "values": {"formation_energy_with_its_atom_put_in_its_element_eV": 2.14, "the_same_with_no_atom_moved_eV": 2.48, "element_as": "ω-Ti (space group P6/mmm, lower in r²SCAN than its usual form)", "change_of_net_moment_muB": 0.0}, "structure": {"cell": {"a": 7.903, "b": 16.605, "c": 5.074}, "sites": [["Ti", "8j", 0.108, 0.1421, 0], ["Ti", "8j", 0.2406, 0.4368, 0], ["Cr", "8g", 0, 0.3076, 0.25], ["Ge", "4a", 0, 0, 0.25], ["Ge", "8j", 0.0956, 0.5706, 0], ["Ge", "8j", 0.2003, 0.7869, 0]], "relaxed_in": "r²SCAN", "starting_structure": "a calculated one from the Materials Project"}, "ground_state": {"method": "r²SCAN", "program": "dft", "energy_above_hull_meV_per_atom": 0, "magnetic_order": "antiferromagnetic"}, "notes_on_the_results": {"notes": ["Of the sites that DFT relaxed, the cheapest is Ti2.", "Relaxing moves the nearest atoms: 7 Ge by between 0.26 Å inwards and 0.02 Å outwards.", "A learned potential (PET-OMat) gave DFT its first guesses, and found no other low minimum by pushing the atoms around this vacancy. Also relaxed: Ti1, 0.15 eV higher (its largest move is Ge's 0.28 Å). That comparison is only on the relaxation's coarser k-points."]}, "run_times": {"this_property": ["The learned potential PET-OMat, relaxations of a supercell with a vacancy (87 atoms, 2 defect positions): 41 s on 16 vCPUs (Intel Xeon).", "r²SCAN relaxation in a fixed cell, 3 runs (16 k-points, spin-polarised): from 6.5 min to 12 min (both of those: 87 atoms, 5 steps) on 16 vCPUs (Intel Xeon), summing to 26 min.", "r²SCAN single point, 4 runs (spin-polarised): from 24 s (44 atoms, 32 k-points) to 5.3 min (87 atoms, 16 k-points) on 16 vCPUs, summing to 9.9 min.", "r²SCAN single point (87 atoms, 108 k-points, spin-polarised): 9.1 min on 32 vCPUs (AMD EPYC).", "Together these used 15 vCPU-hours.", "Its runs, timed or not, include those on the perfect crystal, but not any shared ones behind its element's energy."]}}